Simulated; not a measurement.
{"formula": "KSrVO4", "space_group": "P2_12_12_1", "property": "lattice thermal conductivity", "of": {"temperature_K": 300}, "method": {"name": "the phonons' Boltzmann equation with three-phonon, four-phonon and isotope scattering, and wave-like tunnelling between branches, on forces from r²SCAN", "program": "The DFT code, phono3py 4.13 and FourPhonon 1.3, with our own scripts for the force constants", "known_error": "In our test of r²SCAN near 300 K on 44 crystals that are bonded in three dimensions, it lay typically 13% above single crystals' measured values and 50% above polycrystals', and one in ten was off by a factor of 2."}, "notes": ["The conductivity is a mean over directions, for the perfect lattice as it is at 0 K, whether or not that survives to this temperature.", "The force constants were fitted to the forces in 70 randomly displaced supercells, with Born charges found by perturbation theory with r²SCAN.", "The strongest bonds set the cubic forces' share, which says little of a loosely held atom.", "The carriers' medians are weighted by the heat that each mode carries, and that of the free path needn't be the product of the other two. These medians follow whichever modes still carry the heat, so more scattering can raise them.", "Branches are counted from the lowest at each wavevector.", "The phonons' mesh has 175 wavevectors, and a listed mode's share of the heat is that of all its equivalent wavevectors together. The modes nearest Γ also stand for the longer waves that the mesh misses, so their shares, and those of the lowest frequencies, depend on the mesh. The four-phonon rates are sampled at random, so the lifetime and share of a mode that is scattered mostly that way can be far off.", "Tunnelling between branches is in the conductivity, and is left out of the shares of the heat and of the medians.", "An element's sites are numbered in the order in which the structure lists them.", "Wavevectors q are in the reciprocal axes of the conventional cell.", "The remaining notes are on the crystal's structure and ground state.", "In a chromate or an alkali metal's vanadate, the gap in r²SCAN can be too wide, as four were by 15 to 23% in our tests."], "structure": {"cell": {"a": 5.829, "b": 7.445, "c": 9.942}, "sites": [["K", "4a", 0.0165, 0.0926, 0.4224], ["Sr", "4a", 0.0208, 0.2505, 0.8013], ["V", "4a", 0.0157, 0.5253, 0.4161], ["O", "4a", 0.0066, 0.4299, 0.5732], ["O", "4a", 0.0684, 0.7477, 0.4367], ["O", "4a", 0.2362, 0.9843, 0.1687], ["O", "4a", 0.2439, 0.443, 0.3276]], "relaxed_in": "r²SCAN", "starting_structure": "a measured one from the Crystallography Open Database"}, "values": {"conductivity_W_per_m_K": 1.5, "conductivity_by_axis_W_per_m_K": {"a": 1.5, "b": 1.7, "c": 1.4}, "isotopically_pure_conductivity_W_per_m_K": 1.5, "conductivity_in_100_nm_grains_W_per_m_K": 1.4, "conductivity_by_axis_within_one_100_nm_grain_W_per_m_K": {"a": 1.4, "b": 1.5, "c": 1.3}, "frequency_below_which_heat_is_carried_in_100_nm_grains_cm-1": {"50%": 61, "90%": 206}, "percent_of_heat_by_the_lowest_three_branches_in_100_nm_grains": 61, "lattice_thermal_diffusivity_mm2_per_s": 0.72, "isochoric_heat_capacity_MJ_per_m3_K": 2.12, "heat_carriers": {"median_free_path_nm": 8.4, "median_speed_km_per_s": 2.7, "median_lifetime_ps": 3.1, "percent_of_heat_capacity_that_carries_half_the_heat": 0.96}, "frequency_below_which_heat_is_carried_cm-1": {"50%": 59, "90%": 189}, "percent_of_heat_by_frequency_cm-1": {"0 to 50": 41, "50 to 100": 37, "100 to 150": 9, "150 to 200": 4, "200 to 250": 3, "250 to 300": 0, "300 to 350": 1, "350 to 400": 2, "over 400": 4}, "percent_of_heat_by_branch": {"1": 21, "2": 24, "3": 20, "4": 4, "5": 5, "6": 1, "7 to 84": 24}, "modes_that_carry_the_most_heat": [{"branch": 3, "at": "q = (0, 0, 1/5)", "equivalent_wavevectors": 2, "frequency_cm-1": 37, "speed_km_per_s": 5.4, "lifetime_ps": 10, "percent_of_heat": 4.3}, {"branch": 3, "at": "q = (0, 1/5, 0)", "equivalent_wavevectors": 2, "frequency_cm-1": 48, "speed_km_per_s": 5.1, "lifetime_ps": 5.7, "percent_of_heat": 3.1}, {"branch": 3, "at": "q = (1/7, 0, 0)", "equivalent_wavevectors": 2, "frequency_cm-1": 43, "speed_km_per_s": 4.7, "lifetime_ps": 6.3, "percent_of_heat": 2.6}, {"branch": 3, "at": "q = (0, 1/5, 1/5)", "equivalent_wavevectors": 4, "frequency_cm-1": 59, "speed_km_per_s": 4.7, "lifetime_ps": 3.6, "percent_of_heat": 2.6}, {"branch": 3, "at": "q = (1/7, 1/5, 0)", "equivalent_wavevectors": 4, "frequency_cm-1": 62, "speed_km_per_s": 4.5, "lifetime_ps": 3.6, "percent_of_heat": 2.4}, {"branch": 2, "at": "q = (1/7, 1/5, 1/5)", "equivalent_wavevectors": 8, "frequency_cm-1": 43, "speed_km_per_s": 2.9, "lifetime_ps": 4.7, "percent_of_heat": 2.4}, {"branch": 1, "at": "q = (0, 1/5, 0)", "equivalent_wavevectors": 2, "frequency_cm-1": 26, "speed_km_per_s": 2.8, "lifetime_ps": 13, "percent_of_heat": 2.3}, {"branch": 2, "at": "q = (0, 1/5, 0)", "equivalent_wavevectors": 2, "frequency_cm-1": 27, "speed_km_per_s": 2.9, "lifetime_ps": 11, "percent_of_heat": 2.0}], "heat_capacity_weighted_anharmonic_linewidth_percent_of_frequency": 3.1, "cubic_forces_at_classical_thermal_displacements_percent_of_harmonic": 16, "four_phonon_percent_of_heat_carrying_phonons_scattering": 16, "tunnelling_percent_of_conductivity": 28}, "ground_state": {"method": "r²SCAN", "program": "dft", "energy_above_hull_meV_per_atom": 0, "magnetic_order": "none"}, "notes_on_the_results": {"notes": ["The conductivity would be 21% higher without four-phonon scattering, and unchanged in the relaxation-time approximation.", "Our own correction for the longest sound waves, which phono3py's mesh samples poorly, gives 12% of the conductivity.", "The grains' walls are taken to scatter every phonon. The conductivity in grains includes 0.43 W/(m K) of tunnelling, which was calculated again with the walls' scattering added to the modes' widths. The values by axis within one grain include tunnelling.", "Tunnelling isn't calculated again for the mean values without four-phonon scattering and with one isotope of each element, but is held at 0.43 W/(m K).", "By the fitted force constants, the lowest optical mode at Γ is 72 cm⁻¹, with 42% of its kinetic energy on O (15% on O4 and 13% on O3), 38% on Sr and 10% on V; and the lowest mode of the waves that double the cell, at q = (0, 0, 1/2), is 44 cm⁻¹, moving the atoms mostly along a, with 36% of its kinetic energy on Sr, 29% on O, 20% on V and 14% on K. A mode can be low because its atoms are heavy, so these shares needn't show which atom is held most loosely.", "A separate calculation of its harmonic spectrum, by frozen waves, found no imaginary mode at its own wavevectors."]}, "run_times": {"this_property": ["Drawing of randomly displaced supercells: 2 s on 4 vCPUs (AMD EPYC).", "r²SCAN single point, 74 runs: from 8 s (140 atoms, 1 k-point) to 60 s (140 atoms, 6 k-points) on 16 vCPUs, summing to 29 min.", "r²SCAN DFPT permittivity and Born charges with their ground state (28 atoms, 24 k-points, further k-points of its own for the field's response): 14 s on 16 vCPUs (AMD EPYC).", "phono3py and FourPhonon, phonon Boltzmann transport with three-phonon scattering and randomly sampled four-phonon processes, after a fit of force constants to given forces (28 atoms, 175 three-phonon q-points): 8.7 min on 16 vCPUs (AMD EPYC).", "Together these used 10 vCPU-hours."]}}